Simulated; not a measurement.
{"formula": "PdSi64", "space_group": "P-43m", "property": "electric field gradients and quadrupole couplings", "method": {"name": "r²SCAN", "program": "dft", "known_error": "In our tests on 74 crystals, 83 quadrupole couplings of various elements lay typically 10% from the measured ones, and within 25% four times in five, though small ones can be far off."}, "notes": ["The gradients are for atoms at rest. Vzz is the tensor's principal value of largest size. A site's number counts its element's sites in the structure's order.", "The remaining notes are on the crystal's structure and ground state.", "In an intermetallic compound, boride, carbide or silicide of a transition metal, the gap in r²SCAN can be too wide as well as too narrow."], "caution": "Some of these results are doubtful; see the notes after them.", "values": {"sites": {"Pd": {"Vzz_1e21_V_per_m2": 0.0}, "Si1": {"Vzz_1e21_V_per_m2": -1.05, "asymmetry": 0.0, "Vzz_axis": "along ⟨111⟩ (along its bonds to Pd and Si)"}, "Si2": {"Vzz_1e21_V_per_m2": 0.86, "asymmetry": 0.0, "Vzz_axis": "along ⟨111⟩ (towards a neighbouring Si)"}, "Si3": {"Vzz_1e21_V_per_m2": -0.014, "asymmetry": 0.0, "Vzz_axis": "along ⟨111⟩ (towards a neighbouring Si)"}, "Si4": {"Vzz_1e21_V_per_m2": 0.039, "asymmetry": 0.0, "Vzz_axis": "along ⟨111⟩ (towards a neighbouring Si)"}, "Si5": {"Vzz_1e21_V_per_m2": 1.51, "asymmetry": 0.2, "Vzz_axis": "along ⟨100⟩"}, "Si6": {"Vzz_1e21_V_per_m2": 0.088, "asymmetry": 0.61, "Vzz_axis": "along ⟨110⟩"}, "Si7": {"Vzz_1e21_V_per_m2": -0.125, "asymmetry": 0.91, "Vzz_axis": "at 36° to its shortest bond (to Si)"}, "Si8": {"Vzz_1e21_V_per_m2": -0.09, "asymmetry": 0.55, "Vzz_axis": "towards a neighbouring Si"}, "Si9": {"Vzz_1e21_V_per_m2": 0.094, "asymmetry": 0.61, "Vzz_axis": "at 12° to its shortest bond (to Si)"}}}, "structure": {"cell": {"a": 10.911}, "sites": [["Pd", "1a", 0, 0, 0], ["Si", "4e", 0.1301, 0.1301, 0.1301], ["Si", "4e", 0.2533, 0.2533, 0.2533], ["Si", "4e", 0.625, 0.625, 0.625], ["Si", "4e", 0.7499, 0.7499, 0.7499], ["Si", "6f", 0.2519, 0, 0], ["Si", "6g", 0.2501, 0.5, 0.5], ["Si", "12h", 0.2499, 0.5, 0], ["Si", "12i", 0.1253, 0.1253, 0.6248], ["Si", "12i", 0.3758, 0.3758, 0.1246]], "relaxed_in": "r²SCAN", "starting_structure": "a calculated one from the Open Quantum Materials Database"}, "ground_state": {"method": "r²SCAN", "program": "dft", "energy_above_hull_meV_per_atom": 27, "magnetic_order": "none"}, "notes_on_the_results": {"notes": ["By Löwdin's projections, Si1's p orbital along the axis of Vzz holds 0.98 electrons, and the two across it 0.94 each on average; Si2's p orbital along the axis of Vzz holds 0.90 electrons, and the two across it 0.94 each on average; Si5's p orbital along the axis of Vzz holds 0.90 electrons, and the two across it 0.96 each on average. These counts move charge from anions to cations, so they compare only between sites with like neighbours, and to about 0.03 electron. In our tests an imbalance of under 0.2 electron followed the gradient poorly.", "Where the asymmetry is near 1, Vzz's sign and axis say little."]}, "run_times": {"this_property": ["r²SCAN single point with electric field gradients (65 atoms, 32 k-points): 11 s on 16 vCPUs (AMD EPYC).", "r²SCAN single point (65 atoms, 32 k-points): 25 s on 16 vCPUs (AMD EPYC).", "Together these used 9.6 vCPU-minutes."]}}